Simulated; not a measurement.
{"formula": "K2MnCr2Se6", "space_group": "C2/m", "property": "magnetic ground state among collinear orders", "method": {"name": "r²SCAN+rVV10", "program": "dft", "known_error": "On insulators without a U in our tests, it told rightly whether a magnet has a net moment or is an antiferromagnet in 124 of 135, missed measured ordered moments by 0.4 μB on average, and gave an order to 9 of 22 that really have none. Its competing phases and elements may have used any of our builds. Put on one zero, their energies agreed within 0.13 meV per atom in nine of ten, but about one magnetic run in fifty ended in another state."}, "notes": ["The moments are spins alone, and a site's is that within a sphere whose radius is about 0.4 of its atom's shortest bond.", "A label such as Se1 counts that element's sites, in the structure's order.", "Without a U, the gap in r²SCAN+rVV10 of a compound with moments on an open d shell can be several times too narrow."], "caution": "Some of these results are doubtful; see the notes after them.", "structure": {"cell": {"a": 6.406, "b": 11.087, "c": 7.879, "beta": 105.93}, "sites": [["K", "4g", 0, 0.1678, 0], ["Mn", "2c", 0, 0, 0.5], ["Cr", "4h", 0, 0.3324, 0.5], ["Se", "4i", 0.2708, 0, 0.3201], ["Se", "8j", 0.2265, 0.1633, 0.6796]], "relaxed_in": "r²SCAN+rVV10", "starting_structure": "a calculated one from the Alexandria database"}, "values": {"magnetic_order": "ferromagnetic", "kind_of_order_is_decided_in_this_method": false, "net_moment_μB_per_formula_unit": 9.0, "magnetisation_T": 0.39, "site_moments_μB": {"Mn": 3.37, "Cr": 2.91, "Se1": -0.12, "Se2": -0.11}, "list_of_orders": [{"order": "parallel spins", "energy_meV_per_magnetic_atom": 0}, {"order": "spins opposed in none of the Cr–Mn pairs at 3.68 Å, none of the Cr–Cr pairs at 3.69 Å and all at 7.86 Å", "energy_meV_per_magnetic_atom": 0.1}, {"order": "spins opposed in half of the Cr–Mn pairs at 3.68 Å, 1/4 of the Cr–Cr pairs at 3.69 Å and 1/4 at 7.86 Å", "energy_meV_per_magnetic_atom": 20}, {"order": "spins opposed in all of the Cr–Mn pairs at 3.68 Å, all of the Cr–Cr pairs at 3.69 Å and none at 7.86 Å", "energy_meV_per_magnetic_atom": 30}, {"order": "Cr opposed to Mn (spins opposed in all of the Cr–Mn pairs at 3.68 Å, none of the Cr–Cr pairs at 3.69 Å and none at 7.86 Å)", "energy_meV_per_magnetic_atom": 55}]}, "ground_state": {"method": "r²SCAN+rVV10", "program": "dft", "energy_above_hull_meV_per_atom": 0}, "notes_on_the_results": {"notes": ["By their coarse meshes of k-points, the list's energies can be several meV off.", "The magnetic order is undecided, since the lowest states are too close to rank with confidence. One of them has opposed spins and no net moment, and the values are for another.", "This is the lowest state found from 13 collinear starts. The list's distances and energies, per Mn or Cr atom, are from rougher runs with fewer k-points, on the structure relaxed from parallel spins. With the full k-points, and relaxed only where that promised a gain, the best other state lies 0.1 meV per Mn or Cr atom higher. The gap depends on the order: in r²SCAN+rVV10 and on the same k-points, another state, with opposed spins and no net moment, has a gap that is 0.13 eV wider. The list leaves out further states, from +29 up."]}}